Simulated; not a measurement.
{"formula": "HoPS", "space_group": "Pnma", "property": "orbital make-up of the electronic states", "method": {"name": "r²SCAN, with Löwdin's projections of the states", "program": "our DFT code", "known_error": "In our tests on 61 crystals, our DFT code and VASP agreed within 0.05 eV on a centre and 1 point on a share nine times in ten, but another choice of orbitals often changes a share by 10 to 60% of itself, and typically moves a centre by 0.1 eV, or by 0.3 for an early metal's d and 0.7 for a metal's p."}, "notes": ["Our DFT code projects the states on free atoms' orbitals, made orthogonal by Löwdin's method, and our own script averages over energy, so counts and shares are approximate.", "A shell's centre is the mean energy of the middle 80% of its filled states, over all its element's atoms, and its marks are the means around their 10% and 90% points. Its count includes its share of the bonds, so a formally empty shell has one too.", "Energies are from the valence-band top, and states are counted down to −17 eV. A shell may have gaps between its marks, so its centre is a mean and needn't be a level. Weight in a distant band can pull a mark far out, and the centre too.", "The shares of the highest filled and the lowest empty state are means over any states that are degenerate with them. Those within 0.3 eV can differ, since a flatter band nearby can outweigh that state.", "The rest of the states lies in shells that aren't named, such as most elements' outer s, or in no orbital, as between the atoms. Most metals' empty p shells aren't projected on, so their neighbours' counts and shares take in part of that weight.", "The d shell of Ho is wide enough to take in part of the neighbours' states, so its weight in the filled states can be too high.", "The remaining notes are on the crystal's structure and ground state.", "Ho is calculated as trivalent, with its 4f electrons held in the core, so their moment and levels are left out. Its PAW file is pslibrary's, regenerated with an added f projector that was set by agreement with VASP."], "caution": "The crystal's structure or ground state is in some doubt; see the notes after the results.", "values": {"filled_shells": {"Ho 5d": {"electrons_per_atom": 2.0, "centre_eV": null, "lower_mark_eV": null, "upper_mark_eV": -1.0}, "P 3p": {"electrons_per_atom": 3.5, "centre_eV": null, "lower_mark_eV": null, "upper_mark_eV": -0.9}, "S 3p": {"electrons_per_atom": 4.7, "centre_eV": -2.9, "lower_mark_eV": -4.6, "upper_mark_eV": -1.4}}, "shares_within_0.3_eV_of_the_valence_band_top_percent": {"P 3p": 50, "Ho 5d": 31, "S 3p": 15, "the rest": 4}, "shares_within_0.3_eV_of_the_conduction_band_bottom_percent": {"P 3p": 58, "Ho 5d": 18, "S 3p": 4, "the rest": 20}, "shares_of_the_highest_filled_state_percent": {"P 3p": 69, "Ho 5d": 16, "S 3p": 5, "the rest": 10}, "shares_of_the_lowest_empty_state_percent": {"P 3p": 58, "Ho 5d": 17, "S 3p": 4, "the rest": 21}}, "structure": {"cell": {"a": 5.332, "b": 5.298, "c": 16.621}, "sites": [["Ho", "4c", 0.0126, 0.25, 0.1465], ["Ho", "4c", 0.4853, 0.25, 0.8619], ["P", "8d", 0.2066, 0.5372, 0.9973], ["S", "4c", 0.0091, 0.25, 0.3158], ["S", "4c", 0.4866, 0.25, 0.689]], "relaxed_in": "r²SCAN", "starting_structure": "a calculated one from the Materials Project"}, "ground_state": {"method": "r²SCAN", "program": "our DFT code", "energy_above_hull_meV_per_atom": 0, "magnetic_order_without_4f_moments": "none"}, "notes_on_the_results": {"notes": ["Part of Ho 5d lies far down, among the s bands, which pull its lower mark down to −12.0 eV, and can pull its centre too, which comes out at −3.95 eV, so neither is given as a value.", "Part of P 3p lies far down, among the s bands, which pull its lower mark down to −8.6 eV, and can pull its centre too, which comes out at −3.53 eV, so neither is given as a value.", "The remaining notes are on the crystal's structure and ground state.", "In r²SCAN, a gap as narrow as this crystal's is often half the real one, or less."]}, "run_times": {"this_property": ["Our DFT code, r²SCAN single point with density of states (24 atoms, 108 k-points, 484-point k-mesh for the density of states): 48 s on 16 vCPUs (AMD EPYC)."]}}